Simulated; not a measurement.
{"stack_from_the_bottom_up": "Mo(110) | 4 atomic planes of W2N(001) | Mo(110)", "subject": "The electrical resistance and the adhesion of a thin crystalline layer between two conductors, as at the floor of a via in a chip's wiring.", "series": ["Conductors on both sides of 4 atomic planes of W2N(001) (what changes is the conductor, and with it the match of the lattices)", "Liners between two crystals of Mo(110) (what changes is the liner, which is one sheet, a film of about 1 nm, or a few such films)"], "method": {"structure": "Plane-wave PAW r²SCAN in our DFT code, at 0 K, with a smooth cutoff centred on 510 eV and no spin–orbit coupling. The slab has 116 atoms and 56 Å², with vacuum beyond it and a dipole correction. Its crystals share one plane lattice, at which each bulk was relaxed along the normal. Each lead's outer planes keep that bulk's spacing, and the upper ones move as one block. The rest was relaxed with 14 k-points in the plane and 0.2 eV of Gaussian smearing, without spin.", "search": "The learned potentials PET-MAD-XS and PET-MAD proposed forms, in 1,485 relaxations and short anneals. Those varied each crystal's translation and twin, and the number of each lead's atoms at its face (by whole formula units), which come from or go to its bulk. The first, independent searches ended 0.10 and 0.30 J/m² over PET-MAD's lowest, and others went on from their forms, so a lower one may well exist. r²SCAN relaxed 6 forms, and the lowest that kept both leads' crystals whole is given. The faces, their terminations and orientation, and the repeat were chosen, and not searched. The interfaces were kept sharp, so mixing and reaction weren't tried.", "resistance": "Landauer transmission at zero bias between two semi-infinite perfect crystals, from plane-wave PAW DFT in our DFT code, in r²SCAN, PBEsol and LAK (the meta-GGA of Lebeda, Aschebrock and Kümmel), all on one structure. The junction's potential comes from a slab of 196 atoms, with about 15 Å or more of each crystal, k-points that span 38 Å or more, a Gaussian smearing of 0.1 eV and no search for lower electronic states. Each crystal's potential comes from a bulk run of its own. The plane waves fade out smoothly around 510 eV in r²SCAN, 480 eV in PBEsol and 570 eV in LAK. The conductance per area, G, is averaged over the electrons' energies at 300 K, with the atoms at rest, and is summed over 90 inequivalent k-points in r²SCAN, on a fixed mesh of 22×8. With G₁ and G₂ the perfect crystals' ballistic conductances, the specific resistance is 1/G − (1/G₁ + 1/G₂)/2, a formula that takes the arriving electrons' directions to be randomised. 1 fΩ m² is 10⁻¹⁵ Ω m².", "adhesion": "The work of adhesion parts two materials. A bare lead is left with a perfect, pure face, for which any atoms come from or go to its bulk, and a film stays on its other side. Each half keeps the stack's plane lattice, and was shaken and relaxed by r²SCAN, with no search for reconstructions. The energies are single points with 32 k-points and 0.15 eV of smearing, extrapolated to none, each with a search for lower electronic states, which tries other magnetic orders in r²SCAN only. PBEsol and RPBE use r²SCAN's structures, scaled evenly to their own mean volume of the two leads."}, "checks_and_errors": {"resistance": "This method missed its lab check. On sharp joins of 27 pairs of elemental metals, the main method differed from the resistances measured in cold, mostly sputtered multilayers by a factor of 1.8 on average, with 16 too high, and several off by over threefold. A magnet counted by a quarter of the sum of its two spins' resistances. Without the 4 pairs that mix most in those samples the mean factor was 1.6. Where two pairs' measurements differ by over 75%, it ordered them rightly 83% of the time. Through a layer of h-BN it was many orders of magnitude under the one measurement, whose transferred sheet may not have been in clean contact. We found no usable measurement for a conducting liner, a residue or a compound's join. As a second code, SIESTA with TBtrans repeated 88 of our smaller junctions in PBEsol, on the same structures and by the same formula. Of those, 53 had a liner or residue, and 81 were drawn at random. It gave no result on 2 more. It hadn't finished 2 more. Our DFT code's whole resistance differed from SIESTA's by a median 1.9%, and by at most 17%.", "adhesion": "Works of adhesion missed our lab check, on 12 similar pairs, nearly all with Cu. Clean cells at 0 K differed from the measurements, most of which were made hot, by 99% of their size on average (10 too high).", "our_tests_of_these_stacks": "In 12 stacks, longer leads with refined k-points moved the resistance by under 4%, but by 9% through graphene. In eight, denser k-points moved the work by under 1%. Relaxing 4 Å more of each lead moved the work by up to 3%, and the resistance by up to 4% in six joins and by 5, 9 and 21% through three crystalline films. In 11 such stacks drawn at random, a search of twice the effort from another seed found a form over 0.01 J/m² lower once, by 0.08 J/m². The match matters more: Mo(001) | TiN(001) | Mo(001) had about three times the resistance and twice the adhesion with Mo[100] along TiN[110], atom for atom, as with their cube axes aligned, at 8:9 cells.", "limits": "The film has no vacancies or grain boundaries, and its atoms are at rest, so it lacks a real film's own resistivity, and its resistance needn't rise with its thickness. A real liner is often amorphous, off its formula or oxidised. A small repeat has no widely spaced misfit dislocations, and fixes the crystals' orientation and strain."}, "layers_in_r²SCAN": {"lower Mo": {"crystal": "bcc", "surface_cells": 8, "principal_strains_in_the_plane_percent": [0.7, -1.3], "strain_along_the_normal_percent": 0.4}, "W2N": {"crystal": "fcc metal with ordered N in half of its octahedral holes", "surface_cells": 3, "principal_strains_in_the_plane_percent": [2.6, -1.4], "height_from_its_lowest_atom_to_its_highest_A": 7.13, "mean_and_largest_distance_of_an_atom_from_its_crystal's_site_A": [0.72, 3.81], "least_angle_between_its_closest_rows_of_metal_atoms_and_those_of_the_crystal_below_deg": 8}, "upper Mo": {"crystal": "bcc", "surface_cells": 8, "principal_strains_in_the_plane_percent": [0.7, -1.3], "strain_along_the_normal_percent": 0.4, "least_angle_between_its_closest_rows_of_metal_atoms_and_those_of_the_crystal_below_deg": 8}, "atoms_added_to_the_lower_and_the_upper_lead's_perfect_face": [0, 0]}, "resistance": {"by_method": {"r²SCAN": {"specific_resistance_fOhm_m2": 2.38, "conductance_per_fOhm_m2": 0.3084, "perfect_crystal's_ballistic_conductance_per_fOhm_m2": 1.16, "percent_of_channels_reflected": 73.3, "change_in_the_resistance_on_every_other_k_point_percent": -1.8}, "PBEsol": {"specific_resistance_fOhm_m2": 2.19, "conductance_per_fOhm_m2": 0.3313, "perfect_crystal's_ballistic_conductance_per_fOhm_m2": 1.21, "percent_of_channels_reflected": 72.5, "change_in_the_resistance_on_every_other_k_point_percent": -0.6}, "LAK": {"specific_resistance_fOhm_m2": 2.54, "conductance_per_fOhm_m2": 0.29, "perfect_crystal's_ballistic_conductance_per_fOhm_m2": 1.11, "percent_of_channels_reflected": 73.8, "change_in_the_resistance_on_every_other_k_point_percent": -1.5}}, "range_across_methods_as_percent_of_their_mean": 15.0, "what_it_adds_to_a_via_of_10_by_10_nm_in_r²SCAN_ohm": 23.8}, "adhesion": {"lower Mo | W2N": {"work_of_adhesion_J_m2": {"r²SCAN": 4.78, "PBEsol": 5.0, "RPBE": 4.04}, "work_functions_of_the_parted_faces_in_r²SCAN_eV": {"lower half": 4.55, "upper half": 4.03}}, "W2N | upper Mo": {"work_of_adhesion_J_m2": {"r²SCAN": 4.86, "PBEsol": 5.12, "RPBE": 4.12}, "work_functions_of_the_parted_faces_in_r²SCAN_eV": {"lower half": 4.14, "upper half": 4.55}}}, "with_copper_for_comparison": {"Cu(111) | 4 atomic planes of W2N(001) | Cu(111)": {"specific_resistance_fOhm_m2": {"r²SCAN": 2.09, "PBEsol": 2.03, "LAK": 2.14}, "work_of_adhesion_J_m2": {"r²SCAN": 2.72, "PBEsol": 2.92, "RPBE": 2.08}}}, "bonds_and_charges_in_r²SCAN": {"lower Mo | W2N": {"spacing_of_the_two_first_layers_A": 2.27, "their_ranges_of_heights_A": [0.58, 0.59], "pairs_of_the_two_materials": {"Mo-N": {"shortest_A": 2.11, "within_2.59_A": {"per_nm2": 5.4, "mean_A": 2.2}}, "Mo-W": {"shortest_A": 2.47, "within_3.48_A": {"per_nm2": 43.0, "mean_A": 2.96}}}, "atoms_at_the_interface": {"lower Mo": {"Mo": {"atoms": 8, "mean_bader_charge_e": 0.12}}, "W2N": {"W": {"atoms": 6, "mean_bader_charge_e": 0.6}, "N": {"atoms": 3, "mean_bader_charge_e": -1.54}}}}, "W2N | upper Mo": {"spacing_of_the_two_first_layers_A": 2.16, "their_ranges_of_heights_A": [0.87, 0.37], "pairs_of_the_two_materials": {"N-Mo": {"shortest_A": 2.1, "within_2.59_A": {"per_nm2": 7.2, "mean_A": 2.2}}, "W-Mo": {"shortest_A": 2.54, "within_3.48_A": {"per_nm2": 43.0, "mean_A": 2.94}}}, "atoms_at_the_interface": {"W2N": {"W": {"atoms": 6, "mean_bader_charge_e": 0.51}, "N": {"atoms": 3, "mean_bader_charge_e": -1.52}}, "upper Mo": {"Mo": {"atoms": 8, "mean_bader_charge_e": 0.17}}}}, "the leads' deeper relaxed planes": {"lower Mo": {"Mo": {"atoms": 16, "mean_bader_charge_e": 0.01}}, "upper Mo": {"Mo": {"atoms": 16, "mean_bader_charge_e": 0.01}}}, "net_bader_charge_e_per_nm2": {"lower Mo": 1.9, "W2N": -4.5, "upper Mo": 2.6}}, "notes": ["The W2N is partly rebuilt, with its atoms 0.7 Å from its crystal's sites on average, and up to 3.8 Å."], "structure": {"about": "The relaxed slab. Its first 16 atoms and its next 16 are perfect crystal, which the lower and the upper lead continue.", "cell_A": [[4.4, 0.0, 0.0], [0.0, 12.6904, 0.0], [0.0, 0.0, 42.0]], "atoms_A": [["Mo", 0.0, 6.345, 8.737], ["Mo", 2.2, 4.759, 8.737], ["Mo", 0.0, 3.173, 8.737], ["Mo", 2.2, 1.586, 8.737], ["Mo", 0.0, 0.0, 8.737], ["Mo", 2.2, 11.104, 8.737], ["Mo", 0.0, 9.518, 8.737], ["Mo", 2.2, 7.931, 8.737], ["Mo", 0.0, 4.759, 6.5], ["Mo", 2.2, 3.173, 6.5], ["Mo", 0.0, 1.586, 6.5], ["Mo", 2.2, 0.0, 6.5], ["Mo", 0.0, 11.104, 6.5], ["Mo", 2.2, 9.518, 6.5], ["Mo", 0.0, 7.931, 6.5], ["Mo", 2.2, 6.345, 6.5], ["Mo", 2.21, 11.089, 32.758], ["Mo", 0.01, 9.502, 32.758], ["Mo", 2.21, 7.916, 32.758], ["Mo", 0.01, 6.33, 32.758], ["Mo", 2.21, 4.744, 32.758], ["Mo", 0.01, 3.157, 32.758], ["Mo", 2.21, 1.571, 32.758], ["Mo", 0.01, 12.675, 32.758], ["Mo", 2.21, 12.675, 34.995], ["Mo", 0.01, 11.089, 34.995], ["Mo", 2.21, 9.502, 34.995], ["Mo", 0.01, 7.916, 34.995], ["Mo", 2.21, 6.33, 34.995], ["Mo", 0.01, 4.744, 34.995], ["Mo", 2.21, 3.157, 34.995], ["Mo", 0.01, 1.571, 34.995], ["Mo", 0.018, 11.158, 15.613], ["Mo", 2.225, 9.536, 15.576], ["Mo", 0.032, 7.878, 15.592], ["Mo", 2.235, 6.232, 15.482], ["Mo", 0.035, 4.753, 15.287], ["Mo", 2.143, 3.168, 15.048], ["Mo", 4.362, 1.745, 15.484], ["Mo", 2.188, 0.091, 15.625], ["Mo", 0.011, 9.511, 13.305], ["Mo", 2.213, 7.935, 13.314], ["Mo", 0.015, 6.381, 13.212], ["Mo", 2.202, 4.815, 13.081], ["Mo", 4.36, 3.161, 13.06], ["Mo", 2.186, 1.509, 13.163], ["Mo", 4.394, 12.678, 13.277], ["Mo", 2.207, 11.09, 13.315], ["Mo", 0.005, 7.961, 11.017], ["Mo", 2.204, 6.382, 10.966], ["Mo", 0.0, 4.78, 10.925], ["Mo", 2.188, 3.173, 10.919], ["Mo", 4.393, 1.567, 10.957], ["Mo", 2.196, 12.667, 10.997], ["Mo", 0.003, 11.098, 11.019], ["Mo", 2.206, 9.532, 11.015], ["W", 2.252, 11.044, 17.889], ["W", 2.253, 7.782, 17.646], ["W", 2.891, 3.614, 17.354], ["N", 2.23, 0.401, 17.731], ["N", 0.034, 7.624, 17.941], ["N", 4.277, 2.217, 17.537], ["W", 0.015, 0.226, 17.782], ["W", 0.04, 9.635, 17.921], ["W", 0.12, 5.637, 17.755], ["W", 2.085, 0.957, 19.711], ["W", 2.094, 9.391, 20.175], ["W", 2.194, 5.302, 19.303], ["N", 2.274, 3.041, 19.296], ["N", 2.243, 11.499, 20.007], ["N", 2.287, 7.353, 19.717], ["W", 0.131, 2.922, 19.521], ["W", 0.112, 11.335, 20.113], ["W", 0.09, 7.464, 20.093], ["W", 0.016, 1.027, 21.522], ["W", 0.093, 9.43, 22.375], ["W", 0.068, 5.043, 21.388], ["N", 2.246, 0.905, 21.772], ["N", 2.328, 9.399, 22.342], ["N", 2.247, 5.121, 21.383], ["W", 2.352, 3.056, 21.465], ["W", 2.527, 11.444, 22.049], ["W", 2.379, 7.112, 21.799], ["W", 0.06, 3.35, 23.615], ["W", 0.2, 11.819, 23.859], ["W", 0.009, 6.568, 23.738], ["N", 0.758, 9.869, 24.483], ["N", 0.072, 1.24, 23.68], ["N", 2.29, 12.173, 23.963], ["W", 2.238, 4.93, 23.645], ["W", 2.248, 1.596, 23.817], ["W", 2.093, 8.222, 24.067], ["Mo", 2.204, 6.345, 26.025], ["Mo", 0.021, 4.765, 25.914], ["Mo", 2.232, 3.192, 25.931], ["Mo", 0.042, 1.482, 25.879], ["Mo", 2.263, 12.54, 26.033], ["Mo", 4.381, 10.969, 26.243], ["Mo", 2.171, 9.541, 26.249], ["Mo", 4.341, 7.955, 26.03], ["Mo", 2.19, 7.898, 28.315], ["Mo", 0.001, 6.316, 28.258], ["Mo", 2.214, 4.74, 28.212], ["Mo", 0.021, 3.158, 28.203], ["Mo", 2.225, 1.586, 28.195], ["Mo", 0.019, 0.028, 28.29], ["Mo", 2.197, 11.11, 28.364], ["Mo", 4.394, 9.475, 28.395], ["Mo", 2.205, 9.493, 30.566], ["Mo", 0.001, 7.892, 30.528], ["Mo", 2.208, 6.3, 30.516], ["Mo", 0.011, 4.731, 30.494], ["Mo", 2.213, 3.159, 30.486], ["Mo", 0.017, 1.584, 30.487], ["Mo", 2.216, 0.004, 30.524], ["Mo", 0.009, 11.092, 30.557]]}, "run_times": ["r²SCAN relaxation of a bulk crystal, in our DFT code (1 atoms): 5 s on 8 vCPUs (AMD EPYC).", "r²SCAN relaxation of a bulk crystal, in our DFT code (6 atoms): 13 s on 16 vCPUs (AMD EPYC).", "r²SCAN relaxation of the bulk crystals on their common plane lattice, in our DFT code (6 atoms): 77 s on 16 vCPUs (AMD EPYC).", "search for the stack's forms with the learned potentials PET-MAD-XS and PET-MAD, 6 runs (116 atoms): 679 to 2,598 s each on 16 vCPUs (AMD EPYC).", "r²SCAN relaxation of the stack, in our DFT code, 6 runs (114 to 116 atoms): 33 to 55 s each on one H200.", "r²SCAN single point of a strained bulk crystal, in our DFT code (1 atoms): 34 s on 16 vCPUs (AMD EPYC).", "r²SCAN single point, in our DFT code, 3 runs (40 to 116 atoms): 26 to 66 s each on one H200.", "r²SCAN relaxation of one of the parted halves, in our DFT code, 2 runs (40 to 76 atoms): 129 to 512 s each on 16 vCPUs (Intel Xeon).", "r²SCAN single point, in our DFT code (40 atoms): 498 s on 16 vCPUs (AMD EPYC).", "PBEsol relaxation of a bulk crystal, in our DFT code (1 atoms): 5 s on 8 vCPUs (AMD EPYC).", "PBEsol single point, in our DFT code (40 atoms): 219 s on 16 vCPUs (AMD EPYC).", "RPBE relaxation of a bulk crystal, in our DFT code (1 atoms): 5 s on 8 vCPUs (AMD EPYC).", "RPBE single point, in our DFT code (40 atoms): 237 s on 16 vCPUs (AMD EPYC).", "r²SCAN single point, in our DFT code, in which at least one calculation stopped for want of memory: 279 s on 16 vCPUs (AMD EPYC).", "r²SCAN single point, in our DFT code (76 atoms): 795 s on 32 vCPUs (Intel Xeon).", "PBEsol single point, in our DFT code, in which at least one calculation stopped for want of memory: 150 s on 16 vCPUs (AMD EPYC).", "PBEsol single point, in our DFT code (76 atoms): 341 s on 32 vCPUs (Intel Xeon).", "RPBE single point, in our DFT code, in which at least one calculation stopped for want of memory: 146 s on 16 vCPUs (AMD EPYC).", "RPBE single point, in our DFT code (76 atoms): 30 s on one H100.", "PBEsol single point, in our DFT code, 3 runs (40 to 116 atoms): 20 to 42 s each on one H200.", "RPBE single point, in our DFT code, 3 runs (40 to 116 atoms): 17 to 36 s each on one H200.", "r²SCAN relaxation of one of the parted halves, in our DFT code, 2 runs (40 to 76 atoms): 9 to 17 s each on one H200.", "r²SCAN transmission in our DFT code (196 atoms): 93 s on one H200.", "PBEsol transmission in our DFT code (196 atoms): 78 s on one H200.", "LAK transmission in our DFT code (196 atoms): 102 s on one H200."]}